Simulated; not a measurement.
{"formula": "Tl2BiAuCl6", "space_group": "P1", "property": "band gap", "method": {"name": "HSE06, without phonons or spin–orbit coupling, but for the values that name the coupling", "program": "dft", "known_error": "In our tests on ten halides of Tl or Pb, HSE06 without spin–orbit coupling missed the measured gap by 0.3 eV on average, either way."}, "notes": ["The change that spin–orbit coupling makes to the gap is from HSE06 made self-consistent with it.", "In our tests on five halides of Tl or Pb, HSE06's gap with the coupling was 0.4 to 1.0 eV narrower than the measured one.", "Coordinates of k are in the reciprocal axes of the conventional cell."], "caution": "The crystal's structure or ground state is in some doubt; see the notes after the results.", "structure": {"cell": {"a": 7.397, "b": 7.154, "c": 7.518, "alpha": 84.6, "beta": 119.62, "gamma": 120.92}, "sites": [["Tl", "1a", 0, 0, 0], ["Tl", "1a", 0.0989, 0.5302, 0.5975], ["Bi", "1a", 0.5791, 0.7577, 0.3284], ["Au", "1a", 0.3461, 0.2494, 0.8065], ["Cl", "1a", 0.1017, 1.0299, 0.4764], ["Cl", "1a", 0.1078, 0.4886, 0.1589], ["Cl", "1a", 0.5261, 0.927, -0.0195], ["Cl", "1a", 0.6139, 0.4533, 0.1449], ["Cl", "1a", 0.6289, 0.056, 0.5515], ["Cl", "1a", 0.7162, 0.5787, 0.6647]], "relaxed_in": "r²SCAN+rVV10", "starting_structure": "a calculated one from the Alexandria database"}, "values": {"band_gap_eV": 3.14, "gap_type": "direct", "valence_top_at": "zone-boundary point k = (0, 0.5, −0.5)", "conduction_bottom_at": "zone-boundary point k = (0, 0.5, −0.5)", "least_direct_gap_eV": 3.14, "band_gap_with_spin_orbit_eV": 2.94, "least_direct_gap_with_spin_orbit_eV": 2.94}, "ground_state": {"method": "r²SCAN+rVV10", "program": "dft", "energy_above_hull_meV_per_atom": 64, "band_gap_eV": 2.53, "band_gap_with_spin_orbit_eV": 2.33, "magnetic_order": "none"}, "notes_on_the_results": {"notes": ["The remaining notes are on the crystal's structure and ground state.", "The crystal's relaxation moved far from the starting structure."]}, "run_times": {"this_property": ["HSE06 single point with band energies, 2 runs (10 atoms): 13 s (36 k-points, bands at 6 k-points) and 27 s (3×3×3 k-mesh, bands at 3 k-points) on 16 vCPUs.", "HSE06+SOC single point with band energies (10 atoms, 3×3×3 k-mesh, bands at 3 k-points): 3.8 min on 16 vCPUs (Intel Xeon).", "Together these used 71 vCPU-minutes."]}}